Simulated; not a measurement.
{"property": "core-level binding energies and their shifts (XPS)", "surface": "bare Rh(111)", "species": "SiMe2(NMe2)2 (bis(dimethylamino)dimethylsilane), adsorbed whole. 2 of its N are each bonded to 1 Rh of the surface.", "structure_from": "r²SCAN+rVV10 in our DFT code relaxed it, after a search with a learned potential. It's the lowest structure found in which the adsorbate stays whole, and its reactions, which may lead lower, weren't searched for. In that functional it lies at -2.13 eV from the clean slab and the free adsorbate.", "series": ["Core levels after adsorption of SiMe2(NMe2)2 on the close-packed faces of bare metals, changing the metal"], "slab": "The slab was cut from the bulk crystal, with 4 atomic layers. The lowest 2 are held at the bulk's places. Here its cell has 64 Rh, Si, 6 C, 18 H and 2 N in all, on 0.99 nm², which makes 1.01 of the added species per nm².", "definition": "A binding energy is the energy that takes one electron out of that atom's core shell, with the other electrons relaxed and the nuclei held, as in the main line of an X-ray photoelectron spectrum (XPS). It counts from the Fermi level. For a shift from a gas, the clean face's work function is added. A shift is this line less the other, so that a positive one is a higher binding energy. Its initial-state part is the change in the depth of the shell's Kohn–Sham level without a hole, and its final-state part is the rest, which is negative where the hole is better screened. Satellites, multiplets and vibrations are left out.", "method": "Plane-wave PAW DFT in VASP 6.6.1, in r²SCAN, RPBE and PBEsol, all on that one structure, with a cutoff of 450 eV, real-space projectors, Gaussian smearing of 0.15 eV, a Γ-centred 3×3 mesh, and the Coulomb kernel cut off across the vacuum. The PAW files are Rh, Si_GW, C, H and N_GW. Each energy is the difference of two self-consistent total energies, with and without the hole (ΔSCF). The hole is spherical and has no spin, and the rest of the core is frozen. The runs have no spin. The electron goes to the Fermi level. Our own classical correction, for a charge and its mirror image with the calculated dipole, takes out the repulsion of the hole's periodic images. Charges are Bader's, from critic2, and count the hole's own. They're only a rough guide to a shift, since a hole makes its atom's basin swell, and the border between two atoms of one element moves easily. So a species' gain of Bader electrons overstates what the hole draws from the slab, most of all where its atom is bonded to the surface. A bond here is a distance within about 0.4 Å of the sum of two covalent radii.", "scale": "The calculation gives only differences, so each functional is made to match one measured line of each element, which no shift depends on: Si 2p3/2 at 107.1 eV in SiH4 gas (our estimate from the 107.3 eV that Ozaki et al., 2016 give for Si 2p, which we take for the doublet's centre); N 1s at 405.52 eV in NH3 gas (as given by Jana and Herbert, 2023); C 1s at 290.84 eV in CH4 gas (as given by Wang and Chong, 2025); Rh 3d5/2 at 307.2 eV from the Fermi level in rhodium (as given by the X-Ray Data Booklet).", "known_errors": "Our lab check was on faces of metals, clean and with atoms or small molecules. r²SCAN missed 19 measured shifts of the substrate's own top atoms by 0.07 eV on average, or 20% of their mean size (RPBE by 0.06 eV and PBEsol by 0.06 eV), and by 0.1 at most, and had the right sign in 15 of the 15 of 0.2 eV or more. It missed 34 binding energies by 0.20 eV on average, or 0.05% (RPBE by 0.26 eV and PBEsol by 0.27 eV), and by 0.7 at most. In a change of those from one species or surface to another it missed by 0.29 eV, or 23% of the changes' mean size. That met our own marks. It had no case like this one, with such a species on this sort of substrate, so these values' errors may be larger. On the molecules by which we chose the PAW files, r²SCAN's shifts differed on average from those of all-electron PySCF, whose whole core relaxes, by 0.18 eV for Si (7%; 6 molecules; 0.11 eV in the final-state part alone), 0.04 eV for N (1%; 8 molecules; 0.02 eV in the final-state part alone) and 0.05 eV for C (1%; 10 molecules; 0.03 eV in the final-state part alone). No all-electron calculation has tested the frozen core of Rh. In tests on Al, Cu or Ru, a line moved by 0.02 eV on average and 0.07 at most with the holes twice as far apart, at the same coverage (6 holes, in PBEsol); by 0.01 eV on average and 0.02 at most with a finer k-mesh (6 holes, in PBEsol); by 0.04 eV on average and 0.14 at most with a cutoff of 600 eV and exact projectors (6 holes, in r²SCAN). At the top of a tall species the holes' distance moved one by 0.11 eV. No thicker slab of a metal was tested. No shift of a surface species from a free molecule was checked against measurements, and such a one also has the error of the face's vacuum level. The lines are for this coverage, and include the field of the species in the other cells. In three PBEsol tests outside metals, a quarter of the coverage moved a line by 0.14 to 0.37 eV, or 14 to 27% of the species' change to the vacuum level. A line also depends on its structure: bonds 0.02 Å shorter moved one molecule's Hf 4f by 0.22 eV.", "substrate": {"about": "Its own lines are of a hole in a supercell of 64 atoms of the bulk crystal, at the slab's calculated lattice. The scales' crystals have lattices of their own, so even a pure metal's line can differ a little from the one that sets its scale.", "binding_energy_eV": {"Rh 3d5/2": {"r²SCAN": 307.22, "RPBE": 307.22, "PBEsol": 307.22}}, "clean_face's_work_function_eV": {"r²SCAN": 5.14, "RPBE": 4.97, "PBEsol": 5.29}, "work_function_with_the_species_in_r²SCAN_eV": 3.12}, "lines": [{"line": "Si 2p3/2", "atom": "Si1", "which_is": "Si in SiMe2(NMe2)2, bonded to 2 N and 2 C", "atoms_like_it_with_itself": 1, "bond_lengths_ang": {"N": [1.8, 1.8], "C": [1.85, 1.88]}, "height_over_the_clean_face's_outermost_heavy_atom_ang": 3.1, "doubt": "With a hole in every cell the work function is under 2 eV, so the species probably draws too many electrons. In one such test, putting the holes twice as far apart cut those by 30%, and the line by 0.11 eV.", "binding_energy_eV": {"r²SCAN": 101.88, "RPBE": 101.8, "PBEsol": 101.7}, "shifts": [{"from": "free SiMe2(NMe2)2's Si bonded to 2 N and 2 C", "eV": {"r²SCAN": 1.08, "RPBE": 0.91, "PBEsol": 1.08}, "initial-state_part_in_r²SCAN_eV": 2.96, "final-state_part_in_r²SCAN_eV": -1.88}], "in_r²SCAN": {"bader_charge_without_and_with_the_hole_e": [2.89, 2.28], "species'_gain_of_bader_electrons_with_the_hole": 0.52, "correction_for_the_hole's_images_already_included_eV": -0.07}}, {"line": "N 1s", "atom": "N2", "which_is": "N in SiMe2(NMe2)2, bonded to 2 C and Si, and to Rh of the surface", "atoms_like_it_with_itself": 2, "bond_lengths_ang": {"C": [1.48, 1.49], "Si": [1.8], "surface Rh": [2.23]}, "height_over_the_clean_face's_outermost_heavy_atom_ang": 2.4, "binding_energy_eV": {"r²SCAN": 399.65, "RPBE": 399.63, "PBEsol": 399.69}, "shifts": [{"from": "free SiMe2(NMe2)2's N bonded to 2 C and Si", "eV": {"r²SCAN": 1.13, "RPBE": 0.99, "PBEsol": 1.17}, "initial-state_part_in_r²SCAN_eV": 3.64, "final-state_part_in_r²SCAN_eV": -2.51}], "in_r²SCAN": {"bader_charge_without_and_with_the_hole_e": [-1.4, -1.29], "species'_gain_of_bader_electrons_with_the_hole": 0.51, "correction_for_the_hole's_images_already_included_eV": -0.04}}, {"line": "C 1s", "atom": "C3", "which_is": "C in SiMe2(NMe2)2, bonded to 3 H and N", "atoms_like_it_with_itself": 4, "bond_lengths_ang": {"H": [1.09, 1.1, 1.1], "N": [1.48]}, "height_over_the_clean_face's_outermost_heavy_atom_ang": 2.8, "binding_energy_eV": {"r²SCAN": 285.71, "RPBE": 285.63, "PBEsol": 285.54}, "shifts": [{"from": "free SiMe2(NMe2)2's C bonded to 3 H and N", "eV": {"r²SCAN": -0.19, "RPBE": -0.36, "PBEsol": -0.19}, "initial-state_part_in_r²SCAN_eV": 2.24, "final-state_part_in_r²SCAN_eV": -2.43}], "in_r²SCAN": {"bader_charge_without_and_with_the_hole_e": [0.25, -0.8], "species'_gain_of_bader_electrons_with_the_hole": 0.48, "range_of_the_like_atoms'_initial-state_shifts_from_this_one_eV": [-0.02, 0.04], "correction_for_the_hole's_images_already_included_eV": -0.03}}, {"line": "C 1s", "atom": "C4", "which_is": "C in SiMe2(NMe2)2, bonded to 3 H and Si", "atoms_like_it_with_itself": 2, "bond_lengths_ang": {"H": [1.09, 1.09, 1.1], "Si": [1.85]}, "height_over_the_clean_face's_outermost_heavy_atom_ang": 3.2, "doubt": "With a hole in every cell the work function is under 2 eV, so the species probably draws too many electrons. In one such test, putting the holes twice as far apart cut those by 30%, and the line by 0.11 eV.", "binding_energy_eV": {"r²SCAN": 284.49, "RPBE": 284.46, "PBEsol": 284.39}, "shifts": [{"from": "free SiMe2(NMe2)2's C bonded to 3 H and Si", "eV": {"r²SCAN": 0.05, "RPBE": -0.12, "PBEsol": 0.04}, "initial-state_part_in_r²SCAN_eV": 2.18, "final-state_part_in_r²SCAN_eV": -2.13}], "in_r²SCAN": {"bader_charge_without_and_with_the_hole_e": [-0.84, -1.45], "species'_gain_of_bader_electrons_with_the_hole": 0.46, "range_of_the_like_atoms'_initial-state_shifts_from_this_one_eV": [0.0, 0.16], "correction_for_the_hole's_images_already_included_eV": -0.06}}, {"line": "Rh 3d5/2", "atom": "Rh5", "which_is": "surface Rh bonded to 9 Rh, and to N of the species", "atoms_like_it_with_itself": 2, "bond_lengths_ang": {"Rh": "2.69 to 2.77", "species N": [2.23]}, "height_over_the_clean_face's_outermost_heavy_atom_ang": 0.2, "binding_energy_eV": {"r²SCAN": 307.06, "RPBE": 307.02, "PBEsol": 307.03}, "shifts": [{"from": "the substrate's own line", "eV": {"r²SCAN": -0.16, "RPBE": -0.2, "PBEsol": -0.18}, "initial-state_part_in_r²SCAN_eV": -0.29, "final-state_part_in_r²SCAN_eV": 0.13}], "in_r²SCAN": {"bader_charge_without_and_with_the_hole_e": [0.08, -0.04], "correction_for_the_hole's_images_already_included_eV": 0.0}}], "agreement_of_the_functionals": {"shifts_whose_sign_they_agree_on": 4, "shifts_whose_sign_they_disagree_on": 0, "other_shifts_within_0.1_eV_of_zero_in_one_or_more": 1, "their_mean_span": "0.14 eV, or 28% of the shifts' mean size"}, "clean_face's_top_atoms'_binding_energies_in_r²SCAN_eV": ["Rh bonded to 9 Rh, 0.0 Å deep: 306.79", "Rh bonded to 12 Rh, 2.2 Å deep: 307.41"], "structure": {"about": "In Å, with z along the outward normal. The atoms with lines are numbered, and the rest of the species and the slab's nearest atoms follow.", "cell_ang": [[10.714, 0.0, 0.0], [-5.357, 9.279, 0.0], [0.0, 0.0, 22.0]], "atoms": ["Si1 0.00 0.00 0.00", "N2 -1.52 0.62 -0.73", "C3 1.77 2.07 -0.30", "C4 0.04 -1.85 0.05", "Rh5 -1.36 0.57 -2.96", "C -0.01 0.56 1.79", "H -0.88 0.14 2.31", "H 0.88 0.18 2.31", "H -0.03 1.64 1.93", "H 0.93 -2.18 0.59", "H 0.03 -2.37 -0.92", "H -0.83 -2.21 0.61", "N 1.50 0.68 -0.74", "C 2.66 -0.13 -0.29", "H 0.96 2.74 -0.58", "H 1.94 2.11 0.78", "H 2.68 2.42 -0.81", "H 3.57 0.31 -0.70", "H 2.58 -1.16 -0.67", "H 2.73 -0.14 0.81", "C -1.87 1.99 -0.28", "C -2.64 -0.26 -0.30", "H -1.09 2.70 -0.53", "H -2.06 2.00 0.80", "H -2.79 2.31 -0.79", "H -2.52 -1.27 -0.69", "H -3.58 0.15 -0.70", "H -2.72 -0.29 0.80", "Rh 1.35 0.58 -2.96", "Rh 0.00 -1.76 -3.13", "Rh -8.03 2.91 -3.15", "Rh -2.70 2.91 -3.14", "Rh -6.68 0.57 -3.15", "Rh -2.69 -1.76 -3.15", "Rh -4.05 0.57 -3.15", "Rh -8.03 -1.77 -3.15", "Rh -0.01 2.92 -3.15", "Rh 0.00 1.33 -5.23", "Rh -2.67 1.34 -5.27", "Rh -1.34 -0.96 -5.26", "Rh -4.02 5.21 -3.14", "Rh -6.70 5.21 -3.13", "Rh -5.36 2.90 -3.13", "Rh -5.36 -1.76 -3.14", "Rh -4.03 -4.06 -3.13"]}, "run_times": ["the ground state of a slab in VASP, in PBEsol and then RPBE and then r²SCAN (91 atoms): 1,952 s on 16 vCPUs (AMD EPYC).", "a core hole of a slab in VASP, in PBEsol and then RPBE and then r²SCAN, 5 runs (91 atoms): 1,700 to 3,007 s each on 16 vCPUs (AMD EPYC, Intel Xeon)."]}